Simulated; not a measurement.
{"formula": "Ba4Zn3F14", "space_group": "P-62m", "property": "Pockels effect", "method": {"name": "r²SCAN perturbation theory for χ⁽²⁾, the Raman tensors, the Born charges and the vibrations at Γ, in a clamped cell at 0 K and at low optical frequency", "program": "The DFT code for the response and the vibrations for the crystal's structure, with our own scripts for combining those by Veithen, Gonze and Ghosez's formula", "known_error": "In our tests on ten bulk crystals with gaps over 1.5 eV in r²SCAN, a main entry was typically 16% from the measured one and 0.6 to 1.3 times it, but three or four times off against films of AlN and GaN, and other entries were rougher."}, "notes": ["r is in Voigt's notation, with x along a and z along c. Symmetry gives the entries that aren't listed, and all change sign in the inverted crystal.", "Each largest value is over all polarisations of the light and directions of the field. The field's sense, which isn't given, is the one that makes r positive, and its parts' signs follow that.", "A field E changes the refractive index n by −n³rE/2.", "The remaining notes are on the crystal's structure and ground state.", "The gap of a halide in r²SCAN is typically 25 to 35% too narrow, by our tests."], "structure": {"cell": {"a": 7.09, "c": 7.428}, "sites": [["Ba", "2c", "1/3", "2/3", 0], ["Ba", "2e", 0, 0, 0.2431], ["Zn", "3g", 0.4729, 0, 0.5], ["F", "2d", "1/3", "2/3", 0.5], ["F", "3f", 0.73, 0, 0], ["F", "3g", 0.7503, 0, 0.5], ["F", "6i", 0.3947, 0, 0.2477]], "relaxed_in": "r²SCAN", "starting_structure": "a guess, made by putting other elements into another crystal's structure, and relaxing or resizing it with learned potentials"}, "values": {"largest_r_pm_per_V": 0.06, "largest_n3r_pm_per_V": 0.24, "largest_n3r_over_the_permittivity_along_the_field_pm_per_V": 0.02, "of_the_largest_r": {"light_polarised": "along a", "field": "along a", "electrons_part_pm_per_V": 0.18, "ions_part_pm_per_V": -0.12, "clamped_permittivity_along_the_field": 11.7, "vibrations_that_give_most": [{"frequency_cm-1": 179, "part_pm_per_V": -0.48, "kinetic_energy": "78% on F and 15% on Zn"}, {"frequency_cm-1": 263, "part_pm_per_V": 0.35, "kinetic_energy": "93% on F"}, {"frequency_cm-1": 228, "part_pm_per_V": 0.27, "kinetic_energy": "94% on F"}]}, "r_pm_per_V": {"r11": 0.06}, "electrons_parts_pm_per_V": {"r11": 0.18}, "ions_parts_pm_per_V": {"r11": -0.12}, "refractive_indices_for_light_polarised": {"across c": 1.553, "along c": 1.551}}, "ground_state": {"method": "r²SCAN", "program": "dft", "energy_above_hull_meV_per_atom": 16, "magnetic_order": "none"}, "notes_on_the_results": {"notes": ["The electrons' response keeps r²SCAN's own gap, which is about 5.7 eV on its k-mesh, though a mesh can miss the band edges. The cell is clamped, as above its acoustic resonances, so the part that a piezoelectric strain adds is left out.", "An assumed error of 0.06 eV/Å² in the force constants could change the largest r by about 0.04 pm/V.", "The product n³r is largest for about the same light and field as r.", "The ratio of n³r to the clamped permittivity along the field is largest for about the same light and field as r.", "The largest r is a small remainder of larger parts that nearly cancel, so in proportion it's less sure than usual, and may depend much on the structure.", "The structure was relaxed with older ones."]}, "run_times": {"this_property": ["r²SCAN DFPT Γ-point phonons, permittivity and Born charges with their ground state (21 atoms, 48 k-points, further k-points of its own for the field's response): 1.7 min on 16 vCPUs (Intel Xeon).", "r²SCAN DFPT Raman tensors and χ⁽²⁾ with their ground state (21 atoms, 3×3×3 k-mesh, further k-points of its own for the field's response): 98 s on 16 vCPUs (Intel Xeon).", "Together these used 53 vCPU-minutes."]}}